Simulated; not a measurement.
{"material": "amorphous SiO₂/largely crystalline HfO₂ with an oxide layer of 75% Ta and 25% Ba", "family": "dipole layers between amorphous silica and largely crystalline hafnia", "design": {"dopant": "Ta", "codopant": "Ba", "share": 25}, "added_cations_1e14_per_cm2": {"Ba": 1.81, "Ta": 5.44}, "method": "Learned potentials made this structure. NEP89 quenched the two films, and PET-MAD relaxed them, and then, with every mass set to 25 u, melted the middle of the stack at 5000 K, held it at 3200 K for 4.5 ps, cooled it to 1400 K in 9 ps and then to 100 K, and relaxed it. r²SCAN at 500 eV (PAW, Γ point, dipole correction) then relaxed it for up to 12 steps, towards 0.12 eV/Å. Atoms tagged 0 stayed where the potentials put them, and those tagged 2 moved as one body. The undoped stacks' and crystalline oxides' values were calculated beforehand in the DFT code, with the same PAW files. A threshold shift is the vacuum step of a blank, which is the same stack with a layer of HfO₂, less this stack's.", "check_against_measurements": "This method missed its check: for six elements, differences between mean shifts were 0.32 V off, where 0.25 was allowed and predicting no change gives 0.44. That supports a large change's direction, and not its size. The other quantities are unchecked. No measured shift was compared for Ba.", "limits": "There is no silicon channel, gate metal or fixed charge, and the layer was put at the interface by hand. The potentials have no explicit long-range electrostatics. PET-MAD's energies favour large dipoles more than r²SCAN's do, so it probably exaggerates differences between layers. The slab's free faces can set its gap. The melt's height is fixed by an assumed volume for each oxide, which the added thickness mostly repeats.", "note": "This is one small glass. Its step scatters from glass to glass by 0.6 to 1.2 V, depending on the layer, so only the mean of many is a prediction. A state's shares are as the DFT code divides it among the atoms, and another division would give other shares.", "zero_of_the_shifts": "The blank only adds HfO₂ to HfO₂, which should shift nothing, yet its vacuum step lies 0.26 ± 0.05 V from that of the stack with no layer, for an unknown cause. So the zero of these shifts is unsure by about that much, and those from the blank were mostly more negative than the measured ones.", "threshold_shift_of_all_cells_V": {"mean": -0.51, "standard_error": 0.082, "cells": 127, "mean_from_the_stack_with_no_layer": -0.246}, "r2SCAN": {"vacuum_step_hafnia_less_silica_eV": -1.911, "slab_gap_eV": 3.761, "highest_filled_state_shares": {"Si": 0.04, "O": 0.95, "Hf": 0.0, "Ba": 0.0, "Ta": 0.0}, "lowest_empty_state_shares": {"Si": 0.0, "O": 0.35, "Hf": 0.09, "Ba": 0.01, "Ta": 0.55}, "threshold_shift_V": 0.371, "largest_force_left_eV_per_angstrom": 0.943, "dopants": {"Ba": {"effective_coordination_number": 5.67, "oxygen_bond_angstrom": 2.673, "share_of_its_oxygens_on_Si": 0.36, "share_of_its_oxygens_on_Hf": 0.29}, "Ta": {"effective_coordination_number": 4.49, "oxygen_bond_angstrom": 1.904, "share_of_its_oxygens_on_Si": 0.25, "share_of_its_oxygens_on_Hf": 0.5}}, "Si_O_Si_bridges": 44, "oxygens_on_one_Si": 9, "O_O_bonds": 0}, "structure_from_the_learned_potentials": {"cell_angstrom": [10.5, 10.5, 30.0], "elements": "Si O Si O O O O Si Si Si O Si Si O O O O O Si O O O Si Si O O Si O O Si Si O Si O O O O O Si O O Si O O O O O Si Si O O O O Si Si O O O O O O Si Si O O O O Si O Si O O O Hf Hf O Hf Hf O Hf Hf O O O O O O O O O Hf Hf Hf O O O O O O O Hf Hf Hf Hf O O O O Hf O O O Hf O O Hf O O O O O Hf O O O O O Hf O O O O Hf O Hf Hf Hf Hf O O O O O Hf Ba O O Ta Ta Ta O O Ta O O O O O O O Ba Ta Ta O O O O O O", "tags": "1111100100001101100111010101011000010011100001010010110000011100101110112221112112112111112221111212111212121111121222121121221211121111121112211111111111111111111111111", "positions_angstrom": [[7.356, 6.995, 9.85], [10.225, 7.25, 16.221], [1.586, 4.206, 10.663], [3.146, 1.241, 12.165], [7.304, 0.317, 9.953], [4.228, 0.771, 6.031], [3.615, 0.023, 8.386], [9.892, 5.879, 9.938], [8.544, 1.323, 6.147], [1.654, 8.799, 6.651], [7.317, 7.693, 6.128], [6.32, 3.353, 6.183], [8.537, 3.386, 10.692], [7.068, 3.001, 10.14], [10.498, 6.438, 8.572], [6.553, 6.169, 11.016], [9.007, 4.567, 9.663], [3.289, 8.769, 6.482], [4.272, 9.977, 7.001], [6.727, 8.476, 9.906], [9.633, 2.204, 10.344], [5.778, 4.547, 14.927], [1.027, 1.058, 5.862], [5.788, 3.106, 9.191], [3.034, 5.487, 8.048], [4.615, 2.219, 9.936], [7.544, 6.204, 6.771], [8.886, 7.038, 10.429], [8.376, 9.32, 8.011], [4.601, 1.667, 11.448], [9.555, 2.321, 17.345], [3.107, 3.1, 7.157], [0.102, 6.146, 6.993], [7.594, 2.522, 5.598], [7.888, 10.376, 5.731], [6.606, 9.628, 15.19], [9.104, 5.886, 6.464], [1.35, 9.315, 8.193], [1.629, 1.694, 12.581], [9.843, 10.251, 9.788], [0.579, 5.458, 10.98], [2.081, 4.222, 7.692], [1.308, 1.248, 7.468], [0.946, 4.78, 6.685], [2.177, 1.953, 5.084], [1.38, 3.152, 11.903], [8.712, 1.345, 7.792], [6.574, 9.698, 11.032], [7.343, 9.203, 6.731], [6.665, 4.953, 6.191], [8.318, 7.43, 14.088], [1.139, 9.95, 5.604], [5.489, 8.48, 11.985], [3.898, 5.461, 9.462], [8.544, 0.18, 8.915], [5.803, 9.532, 7.123], [6.145, 2.661, 7.662], [0.892, 7.412, 6.343], [7.179, 6.339, 8.35], [8.002, 5.176, 17.474], [1.366, 3.73, 9.108], [0.073, 0.932, 10.552], [2.012, 0.276, 8.579], [4.918, 3.121, 5.346], [3.118, 4.676, 10.671], [10.025, 1.533, 5.502], [1.608, 0.953, 9.962], [5.219, 6.95, 11.532], [5.211, 4.608, 9.107], [3.613, 2.255, 5.857], [4.233, 6.871, 10.196], [9.577, 10.108, 14.704], [2.102, 9.68, 23.067], [9.108, 8.008, 24.197], [0.369, 5.572, 22.589], [2.526, 4.485, 18.613], [9.054, 2.704, 21.963], [0.684, 4.132, 19.645], [9.117, 4.582, 23.094], [2.789, 0.027, 17.585], [5.351, 7.997, 20.558], [7.358, 6.763, 24.325], [7.315, 3.742, 21.466], [6.009, 2.294, 19.851], [5.606, 1.616, 23.771], [6.934, 9.244, 20.639], [0.224, 8.816, 20.878], [1.419, 9.587, 16.062], [0.168, 3.448, 17.78], [6.408, 10.341, 18.074], [3.849, 0.281, 23.604], [7.35, 0.28, 23.616], [5.605, 8.017, 24.19], [3.949, 0.894, 18.823], [3.909, 3.735, 21.34], [1.925, 2.43, 19.949], [10.2, 0.819, 17.633], [3.86, 9.203, 24.907], [7.301, 6.506, 20.661], [9.108, 1.612, 23.787], [0.137, 0.181, 19.879], [1.752, 7.04, 16.293], [4.036, 2.806, 19.13], [3.869, 5.575, 22.587], [3.852, 6.352, 20.54], [2.107, 1.616, 23.769], [3.657, 8.904, 20.702], [2.097, 7.109, 22.39], [7.405, 4.022, 19.139], [3.915, 1.319, 21.844], [8.928, 9.782, 19.401], [4.649, 6.224, 12.878], [2.228, 2.605, 22.011], [5.619, 4.589, 23.084], [1.93, 1.632, 16.643], [0.348, 0.278, 23.614], [5.599, 7.108, 22.385], [3.858, 6.761, 24.328], [9.199, 4.331, 19.91], [0.354, 9.198, 24.916], [3.579, 5.704, 16.53], [7.365, 0.609, 19.722], [7.348, 9.201, 24.916], [1.672, 9.728, 19.009], [2.118, 4.586, 23.086], [0.359, 6.757, 24.334], [7.261, 1.187, 21.802], [7.373, 5.573, 22.587], [0.393, 3.57, 21.674], [5.44, 4.628, 18.978], [8.056, 2.457, 17.979], [5.607, 9.681, 23.055], [4.039, 5.96, 18.508], [9.127, 1.67, 20.179], [2.284, 3.698, 16.589], [8.725, 8.071, 20.586], [5.59, 2.66, 22.025], [2.104, 8.012, 24.196], [3.143, 3.814, 14.635], [2.294, 7.225, 18.312], [0.516, 1.002, 21.753], [9.111, 7.105, 22.389], [9.102, 9.676, 23.07], [1.978, 7.877, 20.32], [4.042, 9.66, 13.871], [1.136, 5.213, 15.909], [7.702, 9.698, 12.285], [4.8, 3.017, 14.344], [5.921, 8.967, 16.962], [8.048, 9.182, 14.048], [9.585, 7.098, 19.07], [1.454, 1.461, 14.171], [4.498, 6.111, 14.799], [7.686, 8.151, 17.16], [8.594, 3.748, 12.223], [5.566, 7.335, 15.548], [9.68, 2.275, 15.712], [5.415, 0.298, 11.572], [0.443, 0.686, 12.101], [5.306, 7.647, 18.476], [9.179, 4.818, 14.224], [0.429, 0.633, 15.609], [8.883, 6.82, 17.414], [4.868, 1.352, 14.985], [5.119, 2.811, 12.491], [2.893, 7.285, 14.666], [0.924, 5.915, 20.601], [4.094, 3.09, 17.189], [4.095, 9.367, 16.622]]}, "structure_after_r2SCAN": {"cell_angstrom": [10.5, 10.5, 30.0], "elements": "Si O Si O O O O Si Si Si O Si Si O O O O O Si O O O Si Si O O Si O O Si Si O Si O O O O O Si O O Si O O O O O Si Si O O O O Si Si O O O O O O Si Si O O O O Si O Si O O O Hf Hf O Hf Hf O Hf Hf O O O O O O O O O Hf Hf Hf O O O O O O O Hf Hf Hf Hf O O O O Hf O O O Hf O O Hf O O O O O Hf O O O O O Hf O O O O Hf O Hf Hf Hf Hf O O O O O Hf Ba O O Ta Ta Ta O O Ta O O O O O O O Ba Ta Ta O O O O O O", "tags": "1111100100001101100111010101011000010011100001010010110000011100101110112221112112112111112221111212111212121111121222121121221211121111121112211111111111111111111111111", "positions_angstrom": [[7.402, 7.039, 9.841], [10.686, 8.335, 16.12], [1.666, 4.258, 10.636], [3.255, 1.094, 11.97], [7.292, 0.395, 9.913], [4.228, 0.771, 6.031], [3.615, 0.023, 8.386], [9.92, 5.849, 9.936], [8.544, 1.323, 6.147], [1.654, 8.799, 6.651], [7.317, 7.693, 6.128], [6.32, 3.353, 6.183], [8.543, 3.402, 10.709], [7.078, 3.051, 10.141], [10.498, 6.438, 8.572], [6.504, 6.32, 11.018], [9.06, 4.53, 9.653], [3.289, 8.769, 6.482], [4.272, 9.977, 7.001], [6.898, 8.55, 9.917], [9.622, 2.199, 10.432], [5.78, 4.828, 14.734], [1.027, 1.058, 5.862], [5.808, 3.141, 9.183], [3.034, 5.487, 8.048], [4.669, 2.258, 9.977], [7.544, 6.204, 6.771], [8.908, 6.978, 10.464], [8.376, 9.32, 8.011], [4.71, 1.773, 11.508], [10.007, 2.775, 17.288], [3.107, 3.1, 7.157], [0.102, 6.146, 6.993], [7.594, 2.522, 5.598], [7.888, 10.376, 5.731], [7.158, 9.952, 15.111], [9.104, 5.886, 6.464], [1.35, 9.315, 8.193], [1.801, 1.68, 12.437], [9.81, 10.252, 9.839], [0.612, 5.458, 10.975], [2.081, 4.222, 7.692], [1.308, 1.248, 7.468], [0.946, 4.78, 6.685], [2.177, 1.953, 5.084], [1.552, 3.141, 11.806], [8.712, 1.345, 7.792], [6.663, 9.798, 11.045], [7.343, 9.203, 6.731], [6.665, 4.953, 6.191], [8.838, 7.694, 14.206], [1.139, 9.95, 5.604], [5.407, 8.769, 11.731], [3.937, 5.529, 9.412], [8.544, 0.18, 8.915], [5.803, 9.532, 7.123], [6.145, 2.661, 7.662], [0.892, 7.412, 6.343], [7.179, 6.339, 8.35], [8.655, 5.523, 17.263], [1.41, 3.735, 9.113], [0.068, 0.932, 10.584], [2.012, 0.276, 8.579], [4.918, 3.121, 5.346], [3.165, 4.818, 10.661], [10.025, 1.533, 5.502], [1.577, 0.958, 9.947], [5.172, 7.192, 11.369], [5.238, 4.646, 9.092], [3.613, 2.255, 5.857], [4.25, 7.006, 10.017], [10.003, 10.556, 14.607], [2.68, 10.3, 22.962], [9.686, 8.629, 24.093], [0.947, 6.192, 22.484], [2.987, 5.147, 18.655], [9.604, 3.313, 21.86], [1.159, 4.769, 19.601], [9.695, 5.203, 22.99], [3.468, 0.778, 17.35], [5.971, 8.566, 20.436], [7.936, 7.384, 24.221], [7.88, 4.348, 21.401], [6.576, 2.926, 19.767], [6.184, 2.237, 23.667], [7.523, 9.814, 20.54], [0.834, 9.428, 20.722], [2.003, 10.146, 16.074], [0.644, 3.834, 17.815], [7.061, 10.74, 17.959], [4.427, 0.901, 23.5], [7.928, 0.901, 23.511], [6.183, 8.637, 24.086], [4.645, 1.542, 18.644], [4.486, 4.35, 21.236], [2.504, 3.038, 19.861], [10.625, 1.266, 17.543], [4.438, 9.823, 24.803], [7.857, 7.09, 20.551], [9.686, 2.233, 23.683], [0.751, 0.788, 19.756], [2.113, 7.903, 16.386], [4.552, 3.426, 19.053], [4.447, 6.196, 22.483], [4.409, 6.955, 20.447], [2.685, 2.237, 23.665], [4.312, 9.54, 20.641], [2.675, 7.73, 22.286], [7.919, 4.608, 18.983], [4.482, 1.937, 21.745], [9.512, 10.377, 19.334], [4.58, 6.574, 12.757], [2.797, 3.214, 21.913], [6.197, 5.209, 22.98], [2.264, 2.236, 16.494], [0.926, 0.899, 23.51], [6.177, 7.729, 22.28], [4.436, 7.382, 24.224], [9.683, 4.936, 19.817], [0.932, 9.819, 24.811], [3.782, 6.27, 16.494], [7.952, 1.203, 19.606], [7.926, 9.822, 24.811], [2.356, 10.538, 18.866], [2.696, 5.207, 22.981], [0.937, 7.378, 24.23], [7.839, 1.78, 21.688], [7.951, 6.193, 22.482], [0.953, 4.186, 21.573], [5.93, 5.194, 18.749], [8.514, 2.894, 17.943], [6.185, 10.302, 22.951], [4.491, 6.554, 18.406], [9.719, 2.272, 20.087], [2.434, 4.36, 16.69], [9.327, 8.636, 20.418], [6.164, 3.276, 21.922], [2.682, 8.632, 24.091], [3.044, 4.414, 14.694], [2.866, 7.954, 18.322], [1.11, 1.611, 21.656], [9.689, 7.726, 22.285], [9.68, 10.296, 22.965], [2.624, 8.554, 20.279], [4.423, 9.953, 13.914], [1.133, 6.106, 16.708], [7.865, 9.651, 12.253], [4.593, 3.355, 14.456], [6.504, 9.368, 16.904], [8.557, 9.439, 13.979], [10.088, 7.644, 18.868], [1.847, 1.691, 14.048], [4.575, 6.534, 14.673], [8.088, 8.248, 17.022], [8.54, 3.816, 12.223], [5.79, 7.703, 15.266], [10.104, 2.769, 15.659], [5.8, 0.632, 11.823], [0.527, 0.716, 12.122], [5.837, 8.146, 18.395], [8.485, 4.97, 14.254], [0.823, 1.066, 15.57], [9.605, 7.206, 17.173], [4.78, 1.738, 15.224], [4.838, 2.995, 12.618], [3.047, 7.769, 14.62], [1.404, 6.569, 20.524], [4.28, 3.704, 17.091], [4.666, 9.804, 16.613]]}, "run_times": ["melt and quench of 2 cells with the learned potential PET-MAD, 64 runs (169 atoms): 2,035 to 5,130 s each on 4 vCPUs (AMD EPYC, Intel Xeon).", "r²SCAN relaxation, 128 runs (169 atoms): 124 to 1,449 s each on 16 vCPUs (AMD EPYC, Intel Xeon).", "HSE06 single point, 4 runs (169 atoms): 440 to 736 s each on 16 vCPUs (AMD EPYC, Intel Xeon)."]}